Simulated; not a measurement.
{"title": "C₃H₈(g) → CH(CH₃)₂* + H*, at an adatom and the nearest rest atom (bare In and bare In) on InN(0001)-2×2 with In adatoms", "sort": "dissociative adsorption", "process": "epitaxy on InN from the vapour, or its doping, pretreatment or contamination", "equation": "C₃H₈(g) → CH(CH₃)₂* + H*", "surface": "InN(0001)-2×2 with In adatoms: the face that ends in In, with one adatom over a second-layer atom (the T4 site) and one rest atom in each 2×2 unit. It is clean. The site is an adatom and the nearest rest atom (In and In), which are bare. In the equation, * marks a group on the surface.", "molecules": ["propane"], "series": [{"series": "dissociative adsorption, as the crystal changes (reaction: C₃H₈(g) → CH(CH₃)₂* + H*; face: (0001)-2×2 with metal adatoms; cover of the other sites: none; site: an adatom and the nearest rest atom)", "what_changes": "the crystal", "here": "InN, at an adatom and the nearest rest atom (bare In and bare In)"}, {"series": "dissociative adsorption, as the reaction changes (crystal: InN; face: (0001)-2×2 with metal adatoms; cover of the other sites: none; at an adatom and the nearest rest atom (bare In and bare In))", "what_changes": "the reaction", "here": "C₃H₈(g) → CH(CH₃)₂* + H*"}, {"series": "dissociative adsorption, as the face changes (reaction: C₃H₈(g) → CH(CH₃)₂* + H*; crystal: InN; cover of the other sites: none)", "what_changes": "the face", "here": "(0001)-2×2 with metal adatoms, at an adatom and the nearest rest atom (bare In and bare In)"}], "method": {"slab": "The slab has 8 atomic layers, and was built at the bulk's r²SCAN+rVV10 lattice constants. Its lowest two layers are held, as is the underside's ending of H on three dangling bonds in four and BF₃ on the fourth. The top's reconstruction and cover were chosen, and weren't tested against others. For this record DFT relaxed all but the 45 held atoms of the slab's 120 (In₅₁B₃N₄₈H₉F₉), in a periodic cell of 12.25 by 12.25 Å at 120° (1.30 nm²) that is 30 Å high.", "dft": "Plane-wave PAW DFT in our DFT code, with a cutoff of 570 eV (around which the plane waves fade out), a 2×2 mesh of k-points shifted from Γ by 0.5 and 0.5 of a step, Gaussian smearing of 0.02 eV and a dipole correction. Each gas is one molecule in a box, at the same cutoff. Structures were converged on r²SCAN+rVV10's own forces, to 0.03 eV/Å unless a doubt says otherwise, by our optimiser, in which a learned potential only chooses the next point. Each energy is then a single point with a search for lower electronic states, magnetic ones included. The values in HSE06-D3(BJ), rev-vdW-DF2 and RPBE are such single points on r²SCAN+rVV10's structures, and not those methods' own minima or saddles. RPBE has no dispersion term, so can put a state that dispersion binds, as it does a large adsorbed molecule, far too high.", "search": "Paths were searched with the potential PET-MAD (PET-MAD-S 1.6, learned from r²SCAN without spin), with D3(BJ) added. From 2 choices of reacting atoms it relaxed 103 poses with the bonds half made, tried to climb from 9 of them to saddles, and drove the bonds from 10 other starts, and found 9 paths, repeats included. The choices were of these sorts: CH(CH₃)₂ goes to the In adatom and H to the In rest atom; CH(CH₃)₂ goes to the In rest atom and H to the In adatom. 3 of the lowest paths were then tried in DFT. The record gives one that runs downhill from the gas if there is one, and otherwise the lowest, preferring those without side reactions. Each saddle has a negative curvature in DFT, and was followed down on both sides. A lower path, or another reaction altogether, may exist. Any barrier between the gas and the path's start wasn't searched for in DFT.", "zero_point_terms": "They are harmonic, from the vibrations of 19 atoms at and around the reacting bonds, with all the others held. Each is for r²SCAN+rVV10's own states, and needn't suit a method whose value is between others.", "warnings": "The optimiser's points go through the program's interface for dynamics, which can warn of a trajectory's energy whenever the search jumps to an unrelated structure. A real change of electronic state at a given structure shows against its single point, and is then listed as a doubt."}, "known_errors": ["This sort of step missed our check against measurements. Against 3 measured activation energies of hydrides' and HCl's sticking on Si(001) and Ge(001), with zero-point terms added and the lowest of our mechanisms for each, r²SCAN+rVV10 was off by 0.33 eV on average (98% of their mean size), and too low in each. On the same structures the error was 0.26 eV (77%) in HSE06-D3(BJ), 0.21 eV (62%) in rev-vdW-DF2, 0.19 eV (57%) in RPBE. An apparent activation energy of sticking is only a rough measure of the saddle's energy from the gas.", "In 94 random steps of this kind, a second search with two to four times the tries found a path more than 0.1 eV lower, or one with no barrier, in 6, where barriers averaged 1.0 eV. Six slower ones hadn't ended, and neither search can find a mechanism that wasn't among its routes.", "On our structures, mostly of non-metals, VASP's single points repeated 133 of r²SCAN+rVV10's barriers to 0.008 eV on average (1% of their mean size), and 159 reaction energies to 0.012 eV (1%). A finer k-mesh moved such values by under 0.01 eV on average (under 1%), and by 0.17 eV at most.", "Energies are electronic ones, extrapolated to no smearing, with no zero-point, thermal or entropy terms and no spin–orbit coupling. They hold for this slab and coverage, and the slab's size wasn't varied for this case."], "doubts": ["Some of these results are doubtful; see the notes after them."], "reacting_bonds": {"site_and_mechanism": "CH(CH₃)₂ goes to the In adatom and H to the In rest atom", "bonds_to_form": ["C121–In119", "H130–In3"], "bonds_to_break": ["C121–H130"]}, "outcome": "One saddle was found on the path.", "values": [{"quantity": "barrier", "definition": "The energy of the saddle less that of the path's start.", "eV": {"r²SCAN+rVV10": 1.79, "HSE06-D3(BJ)": 1.88, "rev-vdW-DF2": 1.71, "RPBE": 1.79}, "agreement": "The slab's 3 methods with dispersion span 0.17 eV, or 9% of r²SCAN+rVV10's value.", "zero_point_term_to_add_eV": {"r²SCAN+rVV10": -0.19}}, {"quantity": "saddle's energy from the gas", "definition": "The energy of the saddle less that of the reactants apart. It's negative where the saddle lies below the gas's level.", "eV": {"r²SCAN+rVV10": 1.36, "HSE06-D3(BJ)": 1.35, "rev-vdW-DF2": 1.38, "RPBE": 2.03}, "agreement": "The slab's 3 methods with dispersion agree on the sign, and span 0.03 eV, or 2% of r²SCAN+rVV10's value. RPBE, without dispersion, has the same sign as r²SCAN+rVV10.", "zero_point_term_to_add_eV": {"r²SCAN+rVV10": -0.18}}, {"quantity": "reverse barrier", "definition": "The energy of the saddle less that of the path's end.", "eV": {"r²SCAN+rVV10": 1.45, "HSE06-D3(BJ)": 1.51, "rev-vdW-DF2": 1.32, "RPBE": 1.59}, "agreement": "The slab's 3 methods with dispersion span 0.19 eV, or 13% of r²SCAN+rVV10's value.", "zero_point_term_to_add_eV": {"r²SCAN+rVV10": -0.07}}, {"quantity": "largest rise", "definition": "Each method's own largest rise from one state to a later one, between the reactants and the products, among the states that it calculated. In r²SCAN+rVV10 it's from the path's start to the saddle.", "eV": {"r²SCAN+rVV10": 1.79, "HSE06-D3(BJ)": 1.88, "rev-vdW-DF2": 1.71, "RPBE": 2.03}, "agreement": "The slab's 3 methods with dispersion span 0.17 eV, or 9% of r²SCAN+rVV10's value.", "zero_point_term_to_add_eV": {"r²SCAN+rVV10": -0.19}}, {"quantity": "adsorption energy", "definition": "The energy of the path's start less that of the reactants apart. It's negative where the gas binds, before it reacts. Only places near the reacting sites were searched.", "eV": {"r²SCAN+rVV10": -0.44, "HSE06-D3(BJ)": -0.54, "rev-vdW-DF2": -0.33, "RPBE": 0.24}, "agreement": "The slab's 3 methods with dispersion agree on the sign, and span 0.21 eV, or 48% of r²SCAN+rVV10's value. RPBE, without dispersion, has the opposite sign to r²SCAN+rVV10.", "zero_point_term_to_add_eV": {"r²SCAN+rVV10": 0.01}}, {"quantity": "reaction energy", "definition": "The energy of the path's end less that of the reactants apart. It's negative where the step releases energy. The product is the minimum in which this path ends, and may not be the lowest.", "eV": {"r²SCAN+rVV10": -0.1, "HSE06-D3(BJ)": -0.17, "rev-vdW-DF2": 0.06, "RPBE": 0.44}, "agreement": "The slab's 3 methods with dispersion disagree on the sign, and span 0.23 eV. RPBE, without dispersion, has the opposite sign to r²SCAN+rVV10.", "zero_point_term_to_add_eV": {"r²SCAN+rVV10": -0.11}}], "rate_constants": {"about": "log₁₀ of rates in s⁻¹ over one saddle at one site, by harmonic transition-state theory. Each takes its method's energies, and r²SCAN+rVV10's quantum vibrations of the atoms that the zero-point terms cover, with those under 50 cm⁻¹ raised to that. The spread is that of the methods with dispersion. It isn't the whole error, since tunnelling, other paths, anharmonic motion and the other atoms' entropy are left out. None is given where a barrier is too low for the theory, or from a molecule that the method binds by under 3kT. They haven't been checked against measurements, and aren't rates of growth or etching.", "tables": [{"of": "From the gas over the saddle. It's for a free site and an ideal gas at 1 Torr, and holds while adsorbed molecules mostly desorb again. None is given where they would mostly fill the site.", "rates": [{"celsius": 400, "log10_per_second": {"r²SCAN+rVV10": -7.8, "HSE06-D3(BJ)": -7.7, "rev-vdW-DF2": -8.0, "RPBE": -12.9}, "spread_in_decades": 0.3}, {"celsius": 550, "log10_per_second": {"r²SCAN+rVV10": -6.0, "HSE06-D3(BJ)": -6.0, "rev-vdW-DF2": -6.1, "RPBE": -10.1}, "spread_in_decades": 0.1}, {"celsius": 700, "log10_per_second": {"r²SCAN+rVV10": -4.7, "HSE06-D3(BJ)": -4.7, "rev-vdW-DF2": -4.8, "RPBE": -8.2}, "spread_in_decades": 0.1}]}, {"of": "From the path's start over the saddle. The molecule can desorb instead, so this doesn't rank gases by how readily they react.", "rates": [{"celsius": 400, "log10_per_second": {"r²SCAN+rVV10": -0.4, "HSE06-D3(BJ)": -1.0, "rev-vdW-DF2": 0.3, "RPBE": null}, "spread_in_decades": 1.3}, {"celsius": 550, "log10_per_second": {"r²SCAN+rVV10": 1.9, "HSE06-D3(BJ)": 1.3, "rev-vdW-DF2": 2.4, "RPBE": null}, "spread_in_decades": 1.1}, {"celsius": 700, "log10_per_second": {"r²SCAN+rVV10": 3.5, "HSE06-D3(BJ)": 3.0, "rev-vdW-DF2": 3.9, "RPBE": null}, "spread_in_decades": 0.9}]}, {"of": "Backwards from the path's end over the saddle.", "rates": [{"celsius": 400, "log10_per_second": {"r²SCAN+rVV10": 2.5, "HSE06-D3(BJ)": 2.1, "rev-vdW-DF2": 3.5, "RPBE": 1.5}, "spread_in_decades": 1.4}, {"celsius": 550, "log10_per_second": {"r²SCAN+rVV10": 4.5, "HSE06-D3(BJ)": 4.1, "rev-vdW-DF2": 5.3, "RPBE": 3.6}, "spread_in_decades": 1.2}, {"celsius": 700, "log10_per_second": {"r²SCAN+rVV10": 5.8, "HSE06-D3(BJ)": 5.5, "rev-vdW-DF2": 6.5, "RPBE": 5.1}, "spread_in_decades": 1.0}]}]}, "notes": ["In HSE06-D3(BJ) the total moment of the path's start doesn't fit the number of electrons, since levels are partly filled over the k-points. A state with a gap may lie lower in that method.", "In rev-vdW-DF2 the atoms' moments differ much from r²SCAN+rVV10's in the surface before the step.", "In RPBE the atoms' moments differ much from r²SCAN+rVV10's in the surface before the step."], "states": {"about": "All of these are r²SCAN+rVV10's, unless a key names another method. An atom's number is its place in the cell, and a bonded neighbour is any atom within about 1.3 times the sum of the covalent radii, which at a saddle can be a mere contact. Energies count from the surface before the step, with any arriving gas far away. An imaginary wavenumber is from DFT's curvature along a direction that the optimiser's model gave, so its size is a lower limit. Atoms' moments are Hirshfeld's. A slab's gap and edges are those of the whole thin slab at its k-points, surface states and underside included, so they aren't the material's own. Those points omit Γ, so they can overstate even the slab's gap, and serve only to compare states. Where a molecule has no bound empty level, its LUMO is a state of its box. The dipole is the whole cell's, and is positive where its positive end is on top.", "in_order": [{"state": "the surface before the step", "is": "a minimum", "bonded_neighbours_Å": {"In3": "N17 2.11, N15 2.11, N13 2.11", "In119": "In1 2.82, In4 2.84, In6 2.84"}, "bader_charges_e": {"In3": 1.45, "In119": 0.04}, "gap_eV": {"r²SCAN+rVV10": 0.1, "HSE06-D3(BJ)": 0.28}, "band_edges_from_the_vacuum_eV": {"r²SCAN+rVV10": {"highest_filled": -4.46, "lowest_empty": -4.36}, "HSE06-D3(BJ)": {"highest_filled": -4.49, "lowest_empty": -4.21}}, "dipole_e_Å": 1.6}, {"state": "the arriving gas", "is": "a molecule of C₃H₈", "lengths_Å": {"C121–H130": 1.09}, "bonded_neighbours_Å": {"C121": "H130 1.09, H131 1.09, C126 1.52, C122 1.52", "H130": "C121 1.09"}, "bader_charges_e": {"C121": 0.09, "H130": -0.03}, "homo_lumo_gap_eV": {"r²SCAN+rVV10": 7.92, "HSE06-D3(BJ)": 8.3}}, {"state": "the path's start", "is": "a minimum", "energy_eV": -0.44, "lengths_Å": {"C121–In119": 4.25, "H130–In3": 2.67, "C121–H130": 1.1}, "bonded_neighbours_Å": {"In3": "N15 2.11, N13 2.12, N17 2.12", "In119": "In6 2.85, In1 2.85, In4 3.05", "C121": "H131 1.10, H130 1.10, C126 1.52, C122 1.52", "H130": "C121 1.10"}, "bader_charges_e": {"In3": 1.47, "In119": 0.07, "C121": 0.05, "H130": -0.07, "sum over the atoms from the gas": -0.1}, "moments_muB": {"cell": 1.0, "In119": 0.29, "In4": 0.24}, "gap_eV": {"r²SCAN+rVV10": 0.0, "HSE06-D3(BJ)": 0.0}, "dipole_e_Å": 1.79}, {"state": "the saddle", "is": "a saddle", "energy_eV": 1.36, "lengths_Å": {"C121–In119": 2.54, "H130–In3": 2.13, "C121–H130": 1.68}, "angles_deg": {"H130–C121–In119": 52, "C121–H130–In3": 165}, "imaginary_wavenumber_per_cm": 1181, "bonded_neighbours_Å": {"In3": "H130 2.13, N13 2.20, N17 2.20, N15 2.20", "In119": "H130 2.00, C121 2.54, In6 2.83, In1 2.85", "C121": "H131 1.09, C126 1.51, C122 1.51, In119 2.54", "H130": "In119 2.00, In3 2.13"}, "bader_charges_e": {"In3": 1.25, "In119": 0.3, "C121": -0.16, "H130": -0.22, "sum over the atoms from the gas": -0.36}, "gap_eV": {"r²SCAN+rVV10": 0.19, "HSE06-D3(BJ)": 0.35}, "dipole_e_Å": 1.89, "other_bonds_since_the_reactants": "In4–In119 parted"}, {"state": "the path's end", "is": "a minimum", "energy_eV": -0.1, "lengths_Å": {"C121–In119": 2.2, "H130–In3": 1.86, "C121–H130": 3.15}, "bonded_neighbours_Å": {"In3": "H130 1.86, N15 2.17, N17 2.17, N13 2.17", "In119": "H130 2.05, C121 2.20, In6 2.84, In1 2.90", "C121": "H131 1.09, C126 1.52, C122 1.52, In119 2.20", "H130": "In3 1.86, In119 2.05"}, "bader_charges_e": {"In3": 1.45, "In119": 0.56, "C121": -0.24, "H130": -0.44, "sum over the atoms from the gas": -0.75}, "moments_muB": {"cell": 0.0}, "gap_eV": {"r²SCAN+rVV10": 0.1, "HSE06-D3(BJ)": 0.28}, "dipole_e_Å": 1.65, "other_bonds_since_the_reactants": "In119–H130 formed, and In4–In119 parted"}]}, "structures": {"about": "Positions in Å of the reacting groups and the atoms that hold them, with the vacuum along +z. The slab is periodic in its plane, so two bonded atoms may be printed a cell apart. The minima and saddles are r²SCAN+rVV10's.", "the path's start": "In1 4.11 -0.05 17.39; In3 1.02 1.76 17.01; In4 7.13 1.77 17.20; In6 4.10 3.58 17.39; N13 2.07 -0.03 16.62; N15 -1.06 1.77 16.61; N17 2.07 3.56 16.62; In119 5.01 1.77 19.39; C121 0.88 1.54 20.37; C122 -0.29 1.96 21.25; H123 -1.02 2.55 20.70; H124 -0.81 1.08 21.64; H125 0.06 2.55 22.10; C126 1.85 0.63 21.11; H127 2.32 1.15 21.94; H128 1.32 -0.24 21.51; H129 2.64 0.25 20.45; H130 0.48 1.00 19.50; H131 1.40 2.43 20.00", "the saddle": "In1 4.06 -0.02 17.46; In3 1.07 1.75 17.43; In4 7.10 1.77 16.87; In6 4.05 3.56 17.41; N13 2.06 -0.01 16.57; N15 -0.99 1.77 16.66; N17 2.04 3.54 16.58; In119 3.62 1.81 19.59; C121 1.65 1.46 21.15; C122 0.22 1.94 21.12; H123 0.15 2.99 20.86; H124 -0.38 1.37 20.40; H125 -0.24 1.80 22.11; C126 1.82 -0.01 21.44; H127 1.11 -0.33 22.21; H128 1.63 -0.62 20.55; H129 2.83 -0.25 21.79; H130 1.63 1.66 19.48; H131 2.24 2.11 21.81", "the path's end": "In1 4.06 0.04 17.53; In3 1.03 1.77 17.26; In4 7.11 1.77 16.88; In6 4.05 3.51 17.50; N13 2.07 0.00 16.56; N15 -1.03 1.77 16.62; N17 2.05 3.55 16.56; In119 3.37 1.84 19.69; C121 2.94 1.61 21.83; C122 1.89 2.62 22.26; H123 2.21 3.65 22.08; H124 0.95 2.47 21.72; H125 1.67 2.52 23.33; C126 2.50 0.18 22.12; H127 2.26 0.05 23.18; H128 1.59 -0.07 21.56; H129 3.26 -0.55 21.85; H130 1.41 1.78 19.08; H131 3.89 1.81 22.34"}, "notes_on_the_results": {"doubts": ["In the path's start the surface's own atoms have moments of 0.9 μB in all, which the surface before the step lacks. The values include that change.", "A lower electronic state turned up at the path's start, and was relaxed there. The path itself was followed in a higher one.", "In the path's start the total moment doesn't fit the number of electrons, since levels are partly filled. That is no true spin state of one reacting site."]}, "run_times": ["relaxations with the learned potential PET-MAD and D3(BJ) (120 atoms): 31 s on 8 vCPUs (AMD EPYC).", "search for the step's paths with the learned potential PET-MAD and D3(BJ) (131 atoms): 3,092 s on 16 vCPUs (AMD EPYC).", "r²SCAN+rVV10 relaxation in our DFT code, with the learned potential PET-MAD choosing the steps, 5 runs (120 to 131 atoms): 112 to 3,559 s each on 16 vCPUs (AMD EPYC, Intel Xeon).", "r²SCAN+rVV10 single point in our DFT code, with a search for lower electronic states, 8 runs (120 to 131 atoms): 395 to 5,167 s each on 16 vCPUs (AMD EPYC, Intel Xeon).", "r²SCAN+rVV10 relaxation of a molecule in our DFT code, with the learned potential PET-MAD choosing the steps (11 atoms): 33 s on 8 vCPUs (Intel Xeon).", "r²SCAN+rVV10 single point of a molecule in our DFT code, with a search for lower electronic states (11 atoms): 35 s on 8 vCPUs (Intel Xeon).", "r²SCAN+rVV10 search for saddles and their ends in our DFT code, with the learned potential PET-MAD choosing the steps (131 atoms): 2,129 s on 16 vCPUs (AMD EPYC).", "rev-vdW-DF2 single point of a molecule in our DFT code, with a search for lower electronic states (11 atoms): 31 s on 8 vCPUs (AMD EPYC 9755).", "RPBE single point of a molecule in our DFT code, with a search for lower electronic states (11 atoms): 17 s on 8 vCPUs (AMD EPYC 9755).", "HSE06-D3(BJ) single point of a molecule in our DFT code, with a search for lower electronic states (11 atoms): 38 s on 8 vCPUs (AMD EPYC 9755).", "rev-vdW-DF2 single point in our DFT code, with a search for lower electronic states (120 atoms): 359 s on 16 vCPUs (AMD EPYC).", "RPBE single point in our DFT code, with a search for lower electronic states (120 atoms): 846 s on 16 vCPUs (Intel Xeon).", "HSE06-D3(BJ) single point in our DFT code, with a search for lower electronic states (120 atoms): 36 s on one H100.", "rev-vdW-DF2 single points on 3 structures in our DFT code, with a search for lower electronic states (131 atoms): 2,081 s on 16 vCPUs (AMD EPYC 9755).", "RPBE single points on 3 structures in our DFT code, with a search for lower electronic states (131 atoms): 1,853 s on 16 vCPUs (AMD EPYC 9755).", "HSE06-D3(BJ) single points on 3 structures in our DFT code, with a search for lower electronic states (131 atoms): 117 s on one H100.", "r²SCAN+rVV10 force constants by finite differences in our DFT code, 4 runs (120 to 131 atoms): 1,024 to 4,895 s each on 16 vCPUs (AMD EPYC).", "r²SCAN+rVV10 force constants by finite differences in our DFT code (11 atoms): 508 s on 8 vCPUs (AMD EPYC 9755)."]}